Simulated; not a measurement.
{"formula": "CoMn3O8", "space_group": "R-3m", "property": "band gap and magnetic moments under pressure", "method": {"name": "r²SCAN+U+rVV10 (U = 2.3 eV on Co and 1.7 eV on Mn), from cells of slightly less and more volume with the shape and atoms relaxed, at 0 K", "program": "dft", "known_error": "In our tests of r²SCAN on nine mostly stiff crystals without moments, the gap's dE/d ln V was on average 1.0 eV from the measured one and its dE/dP 7 meV per GPa, though a soft crystal's error per GPa can be many times that, and those tests say nothing of a magnet's slopes."}, "notes": ["Its molecules, chains or layers are only weakly bound to one another, so the modulus, and any slope per GPa, is rough.", "The remaining notes are on the crystal's structure and ground state.", "In our tests on oxides, the gap in r²SCAN with a U missed measured ones by 0.5 eV on average, and was about as often too wide as too narrow.", "r²SCAN+U+rVV10 can choose the wrong magnetic order, or give one to a crystal that really has none."], "caution": "The crystal's structure or ground state is in some doubt; see the notes after the results.", "structure": {"cell": {"a": 5.702, "c": 13.215}, "sites": [["Co", "3a", 0, 0, 0], ["Mn", "9e", 0.5, 0, 0], ["O", "6c", 0, 0, 0.2617], ["O", "18h", 0.1654, 0.8346, 0.0713]], "relaxed_in": "r²SCAN+U+rVV10 (U = 2.3 eV on Co and 1.7 eV on Mn)", "starting_structure": "a calculated one from the Alexandria database"}, "values": {"gap_slope_with_pressure_meV_per_GPa": -38.7, "gap_slope_with_log_volume_eV": 1.78, "least_direct_gap_slope_with_log_volume_eV": 1.82, "log_moment_slope_with_log_volume": 0.14, "hydrostatic_bulk_modulus_GPa": 45.9}, "ground_state": {"method": "r²SCAN+U+rVV10", "program": "dft", "energy_above_hull_meV_per_atom": 110, "band_gap_eV": 1.48, "magnetic_order": "ferromagnetic", "kind_of_order_is_decided_in_this_method": false}, "notes_on_the_results": {"notes": ["With 2% less and more volume (steps of 0.02 in ln V), and the shape and atoms relaxed, in the same magnetic order, the pressure changes by +1.04 and −0.80 GPa, which is a bulk modulus of 45.9 GPa. Each 1% of volume changes a by 0.06% and c by 0.89%.", "The r²SCAN+U+rVV10 gap changes by −36 meV when squeezed and by +35 meV when stretched, so dE/d ln V is 1.78 eV and dE/dP is −38.7 meV per GPa.", "The least direct gap changes by −37 meV when squeezed and by +36 meV when stretched, so its dE/d ln V is 1.82 eV and its dE/dP is −39.6 meV per GPa.", "The integral of the spin density's size, which is 0.95 μB per atom, changes by −0.28% when squeezed and by +0.27% when stretched, so d ln m/d ln V is 0.14. The net moment doesn't change.", "The remaining notes are on the crystal's structure and ground state.", "Another structure of this formula, one from the Materials Project in space group P6_3mc, lies 9 meV per atom below the crystal.", "The magnetic order is undecided, since the lowest states are too close to rank with confidence.", "The gap depends on the order: in r²SCAN+U+rVV10 and on the same k-points, another state, with opposed spins and no net moment, has a gap that is 0.27 eV wider."]}, "run_times": {"this_property": ["r²SCAN+U+rVV10 relaxation in a fixed cell, 5 runs (12 atoms, 7×7×7 k-mesh, spin-polarised): from 10 s (1 step) to 18 s (3 steps) on 16 vCPUs (AMD EPYC), summing to 66 s.", "r²SCAN+U+rVV10 single point with band energies, 3 runs (12 atoms, 7×7×7 k-mesh, bands at 47 k-points, spin-polarised): 10 to 11 s each on 16 vCPUs (AMD EPYC), summing to 32 s.", "Together these used 26 vCPU-minutes."]}}